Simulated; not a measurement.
{"series": "β-hydride elimination, as the cover of the other sites changes (reaction: CH(CH₃)₂* → H* + C₃H₆(g); crystal: Si; face: (001)-2×1; other atom's group: H; top layers: with its top layer of Ge; at the two atoms of one dimer (Ge–CH(CH₃)₂ and Ge–H))", "what_changes": "the cover of the other sites", "about": "These values are gathered from the members' own records, and the series may have further members that aren't given here. A pair of members is compared in the methods that have both. The methods disagree on it if two put it in opposite orders, each by more than any stated margin, and it's otherwise too close to tell if one is within that margin. Signs are counted likewise. A percentage is null where the mean size is within the margin. Agreement between methods doesn't show that they're right.", "quantities": [{"quantity": "the reaction energy, in eV", "methods_and_checks": ["Plane-wave PAW DFT on slabs in VASP 6.6.1, with no zero-point terms. A learned potential proposed the structures, r²SCAN+rVV10 converged them, and any other method is a single point on those. Too few measurements were found to check this sort of step. Against 2 barriers to ethylene's leaving from ethyl groups on Si(001), with and without Ge, with zero-point terms added and the lowest of our mechanisms for each, r²SCAN+rVV10 was off by 0.06 eV on average (3% of their mean size), and too high in 1. On the same structures the error was 0.17 eV (9%) in HSE06-D3(BJ), 0.16 eV (8%) in rev-vdW-DF2, 0.59 eV (31%) in RPBE. Both references rest on desorption peaks with an assumed prefactor, and are uncertain by about 15%. These checks, and any counts of repeated searches, are from calculations in our DFT code, another code. On our DFT code's structures for 81 cases, VASP's barriers and energies differed from that code's by a mean 0.016 eV in r²SCAN+rVV10 (1.4% of their mean size), by 0.009 eV or less in HSE06-D3(BJ) and RPBE (under 1%), and by 0.031 eV in rev-vdW-DF2 (3%). In the 38 quickest of 64 cases that were repeated whole, r²SCAN+rVV10's values differed by a median 0.013 eV (1%). But three of those searches ended with another path or site, and had values up to fourfold, or 1.5 eV, apart. RPBE has no dispersion term, so can put a state that dispersion binds, as it does a large adsorbed molecule, far too high. The methods' agreement is therefore also counted without it."], "members": [{"member": "H", "r²SCAN+rVV10": 1.44, "HSE06-D3(BJ)": 1.54, "rev-vdW-DF2": 1.32, "RPBE": 0.63}, {"member": "none", "note": "Its own record lists a doubt.", "r²SCAN+rVV10": 1.58, "HSE06-D3(BJ)": 1.67, "rev-vdW-DF2": 1.47, "RPBE": 0.81}], "agreement": {"margin": 0.03, "all methods but RPBE": {"on_each_member's_sign": {"agree": 2, "disagree": 0}, "on_each_pair's_order": {"agree": 1, "disagree": 0}}, "all methods": {"on_each_member's_sign": {"agree": 2, "disagree": 0}, "on_each_pair's_order": {"agree": 1, "disagree": 0}}, "HSE06-D3(BJ) against r²SCAN+rVV10": {"on_each_member's_sign": {"agree": 2, "disagree": 0}, "on_each_pair's_order": {"agree": 1, "disagree": 0}, "mean_difference": 0.095, "mean_absolute_difference_as_percent_of_the_mean_size": 6.3, "mean_absolute_difference_in_changes_between_members_as_percent_of_their_mean_size": 7.1}, "rev-vdW-DF2 against r²SCAN+rVV10": {"on_each_member's_sign": {"agree": 2, "disagree": 0}, "on_each_pair's_order": {"agree": 1, "disagree": 0}, "mean_difference": -0.115, "mean_absolute_difference_as_percent_of_the_mean_size": 7.6, "mean_absolute_difference_in_changes_between_members_as_percent_of_their_mean_size": 7.1}, "RPBE against r²SCAN+rVV10": {"on_each_member's_sign": {"agree": 2, "disagree": 0}, "on_each_pair's_order": {"agree": 1, "disagree": 0}, "mean_difference": -0.79, "mean_absolute_difference_as_percent_of_the_mean_size": 52.3, "mean_absolute_difference_in_changes_between_members_as_percent_of_their_mean_size": 28.6}}}]}